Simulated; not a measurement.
{"formula": "EuAl2Ge", "space_group": "Pnma", "property": "Bader charges", "method": {"name": "r²SCAN, with Bader's analysis of the density", "program": "our DFT code", "known_error": "In our tests on over 100 crystals, our DFT code's and VASP's mean charges of an element differed by 0.01 e in the median, and by about 0.3 e at most, in perchlorates, where our DFT code's match a calculation with all the electrons."}, "notes": ["A Bader charge is not an oxidation state: in a salt it's usually smaller, and in an alloy it also counts how the atoms share the space.", "Our own script averages the atoms' charges, and gives any maximum of the density on a bond between two like atoms of a non-metal or metalloid to those atoms.", "Electrons between the atoms, as in an electride, count as an atom's unless the density has a maximum there.", "The remaining notes are on the crystal's structure and ground state.", "r²SCAN puts Eu's filled 4f levels too high, which narrows the gap of a compound of divalent Eu or closes it, and its volume can be 5% too small.", "r²SCAN can choose the wrong magnetic order in a metal."], "caution": "The crystal's structure or ground state is in some doubt; see the notes after the results.", "values": {"mean_charges_e": {"Eu": 1.24, "Al": 0.5, "Ge": -2.24}, "mean_basin_volumes_Å3": {"Eu": 20.7, "Al": 16.4, "Ge": 32.8}}, "structure": {"cell": {"a": 7.215, "b": 4.284, "c": 11.174}, "sites": [["Eu", "4c", 0.1458, 0.25, 0.1401], ["Al", "4c", 0.0273, 0.25, 0.6569], ["Al", "4c", 0.1496, 0.25, 0.4373], ["Ge", "4c", 0.1728, 0.25, 0.8593]], "relaxed_in": "r²SCAN", "starting_structure": "a calculated one from the Materials Project"}, "ground_state": {"method": "r²SCAN", "program": "our DFT code", "energy_above_hull_meV_per_atom": 0, "magnetic_order": "antiferromagnetic", "kind_of_order_is_decided_in_this_method": false}, "notes_on_the_results": {"notes": ["The remaining notes are on the crystal's structure and ground state.", "The magnetic order is undecided, since the lowest states are too close to rank with confidence."]}, "run_times": {"this_property": ["Our DFT code, r²SCAN single point with Bader charges (32 atoms, 144 k-points, spin-polarised): 2.3 min on 16 vCPUs (AMD EPYC)."]}}